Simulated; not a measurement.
{"formula": "AgMg2AlTe4", "space_group": "I-42m", "property": "Bader charges", "method": {"name": "r²SCAN+rVV10, with Bader's analysis of the density", "program": "our DFT code", "known_error": "In our tests on over 100 crystals, our DFT code's and VASP's mean charges of an element differed by 0.01 e in the median, and by about 0.3 e at most, in perchlorates, where our DFT code's match a calculation with all the electrons."}, "notes": ["A Bader charge is not an oxidation state: in a salt it's usually smaller, and in an alloy it also counts how the atoms share the space.", "Our own script averages the atoms' charges, and gives any maximum of the density on a bond between two like atoms of a non-metal or metalloid to those atoms.", "The values leave out spin–orbit coupling.", "The remaining notes are on the crystal's structure and ground state.", "r²SCAN+rVV10 puts Cu's and Ag's filled d levels too high, so such a compound's gap is typically 0.6 to 1.1 eV too narrow, and can close.", "With spin–orbit coupling a gap in r²SCAN+rVV10 is usually too narrow, so it needn't be nearer the real one than the gap without."], "values": {"mean_charges_e": {"Ag": 0.16, "Mg": 1.6, "Al": 2.02, "Te": -1.35}, "mean_basin_volumes_Å3": {"Ag": 25.8, "Mg": 7.6, "Al": 8.3, "Te": 51.3}}, "structure": {"cell": {"a": 6.401, "c": 12.419}, "sites": [["Ag", "2a", 0, 0, 0], ["Mg", "4d", 0, 0.5, 0.25], ["Al", "2b", 0, 0, 0.5], ["Te", "8i", 0.2379, 0.2379, 0.3795]], "relaxed_in": "r²SCAN+rVV10", "starting_structure": "a calculated one from the Alexandria database"}, "ground_state": {"method": "r²SCAN+rVV10", "program": "our DFT code", "energy_above_hull_meV_per_atom": 6, "magnetic_order": "none"}, "run_times": {"this_property": ["Our DFT code, r²SCAN+rVV10 single point with Bader charges (8 atoms, 147 k-points): 12 s on 4 vCPUs (AMD EPYC)."]}}